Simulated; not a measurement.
{"formula": "Tl2OsBr2Cl4", "space_group": "C2/m", "property": "relaxed structure and formation energy", "method": {"name": "r²SCAN+rVV10", "program": "our DFT code"}, "notes": ["The values with spin–orbit coupling rest on a further run, with no atom moved and the spins started along c. All the others leave it out. In our tests on six compounds, our DFT code and VASP differed by 0.01 eV per atom on average in the coupling's effect on the formation energy.", "The hull is built from a list of measured and predicted phases of these elements, in the same method. Most of those were relaxed by a learned potential and then loosely by DFT, which in a few left the potential's cell as it was.", "In our tests the cohesive energies of 22 transition metals missed by 0.4 eV per atom on average, and a compound carries its elements' errors in proportion.", "Without spin–orbit coupling, which lowers free atoms of Tl, Pb, Bi and Po, the cohesive energy is too high.", "A label such as Cl1 counts that element's sites, in the structure's order.", "The formation energy is relative to hcp Tl, hcp Os, solid Br₂ and Cl₂ molecules.", "Our list of phases has no other structure of this formula, so none was compared.", "Its gap is called direct or indirect in the zone of the magnetic cell, which is twice as large as the crystal's primitive cell and folds its bands.", "Without a U, the gap in r²SCAN+rVV10 of a compound with moments on an open d shell can be several times too narrow.", "The magnetic orders were compared without spin–orbit coupling, which is strong on Os, and can change which is lowest.", "r²SCAN+rVV10 can choose the wrong magnetic order, or give one to a crystal that really has none."], "values": {"formation_energy_eV_per_atom": -0.87, "energy_above_hull_meV_per_atom": 3, "cohesive_energy_eV_per_atom": 3.26, "band_gap_eV": 0.3, "gap_is_direct": false, "least_direct_gap_eV": 0.48, "density_g_per_cm3": 6.22, "volume_Å3_per_atom": 26.71, "magnetic_order": "antiferromagnetic", "kind_of_order_is_decided_in_this_method": true, "net_moment_μB_per_formula_unit": 0.0, "formation_energy_with_spin_orbit_eV_per_atom": -0.835, "band_gap_with_spin_orbit_eV": 0.23, "dimensions_of_bonding": 3, "is_polar": false, "nearest_neighbours_Å": {"Os–Cl": 2.3, "Os–Br": 2.5, "Tl–Cl": 3.34}, "neighbours": {"Tl": "8 Cl at 3.34 to 3.78 Å and 4 Br (2 at 3.42 and 2 at 3.43 Å) [TlCl₈Br₄ cuboctahedron]", "Os": "4 Cl (2 at 2.30 and 2 at 2.36 Å) and 2 Br at 2.50 Å [OsCl₄Br₂ octahedron]", "Br": "1 Os at 2.50 Å and 4 Tl (2 at 3.42 and 2 at 3.43 Å)", "Cl1": "1 Os at 2.30 Å and 4 Tl (2 at 3.41 and 2 at 3.78 Å)", "Cl2": "1 Os at 2.36 Å and 4 Tl (2 at 3.34 and 2 at 3.61 Å)"}, "lowest_mixture_of_other_formulas": [{"formula": "Tl2OsCl6", "space_group": "I4/mmm", "share_of_atoms": 0.5, "formation_energy_eV_per_atom": -1.005, "structure_is_by_analogy": true}, {"formula": "Tl2OsBr4Cl2", "space_group": "C2/m", "share_of_atoms": 0.5, "formation_energy_eV_per_atom": -0.741, "structure_is_from": "Alexandria"}], "energy_above_that_mixture_meV_per_atom": 3}, "structure": {"cell": {"a": 10.057, "b": 10.277, "c": 6.854, "beta": 137.26}, "sites": [["Tl", "4h", 0, 0.2472, 0.5], ["Os", "2a", 0, 0, 0], ["Br", "4g", 0, 0.243, 0], ["Cl", "4i", 0.2227, 0, 0.4919], ["Cl", "4i", 0.2586, 0, 0.0511]], "relaxed_in": "r²SCAN+rVV10", "before_relaxation": {"source": "a calculated one from the Alexandria database", "space_group": "C2/m", "cell": {"a": 12.586, "b": 7.105, "c": 7.155, "beta": 124.3}, "sites": [["Tl", "4i", 0.2521, 0, 0.774], ["Os", "2a", 0, 0, 0], ["Br", "4i", 0.2394, 0, 0.2778], ["Cl", "8j", 0.0194, 0.2331, 0.7889]]}}, "notes_on_the_results": {"notes": ["DFT reaches this structure both by itself and after a learned potential has taken the relaxation's first steps. No distortion of lower symmetry was looked for, except any that an order of spins or orbitals brings, so the crystal may be unstable against one.", "Through its 4 Br and 8 Cl, Tl shares faces with 6 Tl and 4 Os, and corners with 12 Tl. Through its 2 Br and 4 Cl, Os shares faces with 8 Tl.", "Spin–orbit coupling changes the gap by at most a third, and on average narrows the direct gaps by under a third of the least one, so the bands are taken not to be inverted by it."], "on_the_method": {"known_error": "On compounds with a large volume per atom in our tests, it missed measured formation enthalpies by 0.06 eV per atom and volumes by 1.7% on average. Its competing phases and elements may have used any of our builds. Put on one zero, their energies agreed within 0.13 meV per atom in nine of ten, but about one magnetic run in fifty ended in another state."}}, "run_times": {"relaxation_and_ground_state": ["The learned potential PET-MAD, first guess at the structure, which DFT may not use (9 atoms): 11 s on 4 vCPUs (AMD EPYC).", "Our DFT code, r²SCAN+rVV10 single point, 4 runs (9 atoms): from 8 s (72 k-points, light settings) to 17 s (72 k-points, spin-polarised, light settings) on 4 vCPUs, summing to 49 s.", "Our DFT code, r²SCAN+rVV10 single point, 8 runs (spin-polarised, light settings): from 6 s (9 atoms, 108 k-points) to 18 s (18 atoms, 36 k-points) on 16 vCPUs, summing to 99 s.", "Our DFT code, r²SCAN+rVV10 relaxation, 8 runs (spin-polarised): from 14 s (9 atoms, 72 k-points, 6 steps) to 3.2 min (18 atoms, 36 k-points, 19 steps) on 16 vCPUs, summing to 8.5 min.", "Our DFT code, r²SCAN+rVV10 single point with band energies, 4 runs (18 atoms, spin-polarised): from 28 s (36 k-points, bands at 15 k-points) to 3.0 min (192 k-points, bands at 106 k-points) on 16 vCPUs, summing to 6.8 min.", "Our DFT code, r²SCAN+rVV10+SOC single point with band energies, 2 runs (18 atoms, 36 k-points): 59 s (bands at 15 k-points) and 80 s (with a search for the band edges over many further k-points) on 16 vCPUs (Intel Xeon).", "Together these used 5.2 vCPU-hours."]}}